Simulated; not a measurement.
{"formula": "Tl3Cu2PaS6", "space_group": "C2/m", "property": "relaxed structure and formation energy", "method": {"name": "r²SCAN+rVV10", "program": "dft", "known_error": "On compounds of Pa to Cm in our tests, with or without rVV10, it missed over 50 measured formation enthalpies by 0.07 to 0.08 eV per atom and 147 volumes by 2.2% on average. Its competing phases and elements may have used any of our builds. Put on one zero, their energies agreed within 0.13 meV per atom in nine of ten, but about one magnetic run in fifty ended in another state."}, "notes": ["A learned potential took the relaxation's first steps, and DFT finished it. No distortion of lower symmetry was looked for, except any that an order of spins or orbitals brings, so the crystal may be unstable against one.", "The values with spin–orbit coupling rest on a further run, with no atom moved. All the others leave it out. With Pa to Cm we haven't tested the coupling's effect on the formation energy against measurement, and it can differ much between functionals and between programs.", "The hull is built from a list of measured and predicted phases of these elements, in the same method. Most of those were relaxed by a learned potential and then loosely by DFT, which in a few left the potential's cell as it was.", "In our tests the cohesive energies of 22 transition metals missed by 0.4 eV per atom on average, and a compound carries its elements' errors in proportion.", "In our tests the cohesive energies of Th to Cm missed by up to 1 eV per atom.", "Without spin–orbit coupling, which lowers free atoms of Tl, Pb, Bi and Po, the cohesive energy is too high.", "A label such as Tl1 counts that element's sites, in the structure's order.", "The formation energy is relative to hcp Tl, fcc Cu, tetragonal Pa and orthorhombic S₈.", "Our list of phases has no other structure of this formula, so none was compared.", "Few compounds of Pa have been made, so a missing competing phase is likelier than usual.", "Protactinium has no stable isotope, so this crystal is radioactive.", "r²SCAN+rVV10 puts Cu's and Ag's filled d levels too high, so such a compound's gap is typically 0.6 to 1.1 eV too narrow, and can close."], "caution": "Some of these results are doubtful; see the notes after them.", "values": {"formation_energy_eV_per_atom": -0.733, "energy_above_hull_meV_per_atom": 55, "cohesive_energy_eV_per_atom": 4.12, "band_gap_eV": 0.0, "states_at_fermi_level_per_eV_per_atom": 0.07, "unenhanced_sommerfeld_coefficient_mJ_per_K2_per_mol_of_atoms": 0.16, "density_g_per_cm3": 6.81, "volume_Å3_per_atom": 23.64, "magnetic_order": "none", "formation_energy_with_spin_orbit_eV_per_atom": -0.706, "band_gap_with_spin_orbit_eV": 0.0, "states_at_fermi_level_with_spin_orbit_per_eV_per_atom": 0.06, "dimensions_of_bonding": 3, "is_polar": false, "nearest_neighbours_Å": {"Cu–S": 2.29, "Pa–S": 2.59, "Tl–S": 2.76}, "neighbours": {"Tl1": "6 S (4 at 2.76 and 2 at 2.79 Å) [TlS₆ octahedron, angles 78 to 102°]", "Tl2": "6 S (2 at 3.15, 2 at 3.24 and 2 at 3.25 Å) and 2 Tl at 3.59 Å", "Cu": "4 S (2 at 2.29 and 2 at 2.41 Å), 1 Cu at 2.61 Å and 2 Pa at 3.33 Å [CuS₄, with angles of 95, 102, 114 and 148°]", "Pa": "6 S (2 at 2.59 and 4 at 2.69 Å) and 4 Cu at 3.33 Å [PaS₆ octahedron]", "S1": "2 Cu at 2.41 Å, 1 Pa at 2.59 Å and 3 Tl (1 at 2.79 and 2 at 3.15 Å)", "S2": "1 Cu at 2.29 Å, 1 Pa at 2.69 Å and 3 Tl (1 at 2.76, 1 at 3.24 and 1 at 3.25 Å)"}, "shortest_distances_of_other_pairs_Å": {"Tl–Cu": 3.69, "Tl–Pa": 3.71}, "lowest_mixture_of_other_formulas": [{"formula": "Tl3PaS4", "space_group": "Cmmm", "share_of_atoms": 0.476, "formation_energy_eV_per_atom": -1.038, "structure_is_from": "OQMD"}, {"formula": "TlCu2S3", "space_group": "Cc", "share_of_atoms": 0.286, "formation_energy_eV_per_atom": -0.313, "structure_is_from": "Alexandria"}, {"formula": "CuPaS3", "space_group": "Cmcm", "share_of_atoms": 0.119, "formation_energy_eV_per_atom": -1.363, "structure_is_by_analogy": true}, {"formula": "TlCu2S2", "space_group": "I4/mmm", "share_of_atoms": 0.119, "formation_energy_eV_per_atom": -0.352, "structure_is_from": "the Materials Project"}], "energy_above_that_mixture_meV_per_atom": 55}, "structure": {"cell": {"a": 6.122, "b": 14.38, "c": 6.897, "beta": 110.82}, "sites": [["Tl", "2a", 0, 0, 0], ["Tl", "4g", 0, 0.3151, 0], ["Cu", "4h", 0, 0.0908, 0.5], ["Pa", "2d", 0, 0.5, 0.5], ["S", "4i", 0.2869, 0, 0.7634], ["S", "8j", 0.2031, 0.1347, 0.2932]], "relaxed_in": "r²SCAN+rVV10", "before_relaxation": {"source": "a calculated one from the Alexandria database", "space_group": "C2/m", "cell": {"a": 6.179, "b": 15.002, "c": 6.976, "beta": 110.77}, "sites": [["Tl", "2a", 0, 0, 0], ["Tl", "4g", 0, 0.3189, 0], ["Cu", "4h", 0, 0.0871, 0.5], ["Pa", "2d", 0, 0.5, 0.5], ["S", "4i", 0.2895, 0, 0.7633], ["S", "8j", 0.2039, 0.1296, 0.2943]]}}, "notes_on_the_results": {"notes": ["The states at the Fermi level are averaged over about 0.1 eV. Its bands overlap so little that this average may be what gives it most of them, so they and the Sommerfeld coefficient are only rough.", "Through its 6 S, Tl1 shares edges with 6 Tl, 4 Cu and 2 Pa, and corners with 2 Pa. Through its 6 S, Tl2 shares edges with 6 Tl and 2 Pa, and corners with 8 Cu and 2 Pa. Through its 4 S, Cu shares edges with 2 Tl, 1 Cu and 2 Pa, and corners with 8 Tl. Through its 6 S, Pa shares edges with 6 Tl and 4 Cu, and corners with 6 Tl.", "No lower state came from starting with parallel spins.", "It has no gap, as the valence and conduction bands overlap, by at least 0.04 eV.", "With spin–orbit coupling it has no gap, as the valence and conduction bands overlap by at least 0.02 eV. Without it there is none, as they overlap by at least 0.04 eV. The two overlaps come from different k-points, so a change in them needn't all be the coupling's."]}, "run_times": {"relaxation_and_ground_state": ["The learned potential PET-MAD, first guess at the structure, which DFT may not use (12 atoms): 19 s on 4 vCPUs (AMD EPYC).", "r²SCAN+rVV10 single point (12 atoms, 36 k-points, spin-polarised): 46 s on 4 vCPUs (Intel Xeon).", "r²SCAN+rVV10 single point, 3 runs (12 atoms, 120 k-points, light settings): from 6 s to 12 s (spin-polarised) on 16 vCPUs (Intel Xeon), summing to 28 s.", "r²SCAN+rVV10 relaxation, 3 runs (12 atoms): from 23 s (375 k-points, 2 steps) to 32 s (144 k-points, 5 steps) on 16 vCPUs (Intel Xeon), summing to 84 s.", "r²SCAN+rVV10 single point with band energies, 2 runs (12 atoms, 192 k-points): 12 s (bands at 15 k-points) and 26 s (bands at 267 k-points) on 16 vCPUs (Intel Xeon).", "r²SCAN+rVV10 single point with density of states (12 atoms, 81 k-points, 648-point k-mesh for the density of states): 14 s on 16 vCPUs (Intel Xeon).", "r²SCAN+rVV10+SOC single point with density of states (12 atoms, 81 k-points, 648-point k-mesh for the density of states): 69 s on 16 vCPUs (Intel Xeon).", "r²SCAN+rVV10+SOC single point with band energies (12 atoms, 81 k-points, bands at 12 k-points): 20 s on 16 vCPUs (Intel Xeon).", "Together these used 72 vCPU-minutes."]}}